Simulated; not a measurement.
{"formula": "ScNiCuSn", "space_group": "F-43m", "property": "plasma frequency and Fermi velocity", "method": {"name": "r²SCAN", "program": "The DFT code and BoltzTraP2 26.3.1", "known_error": "In our tests on 28 metals, its plasma frequencies missed the measured ones by 13% in the median and were mostly too high, most of all in the magnets Fe and FeSn, at 1.7 and 2.6 times the measured."}, "notes": ["BoltzTraP2 interpolated the bands from 120 irreducible k-points. The sums over the Fermi surface are at 300 K, without spin–orbit coupling. The plasma frequency is Drude's, unscreened. All electrons are taken to have one mean free path λ, which isn't calculated. Correlations that make electrons heavier are left out."], "structure": {"cell": {"a": 6.281}, "sites": [["Sc", "4a", 0, 0, 0], ["Ni", "4c", 0.25, 0.25, 0.25], ["Cu", "4d", 0.75, 0.75, 0.75], ["Sn", "4b", 0.5, 0.5, 0.5]], "relaxed_in": "r²SCAN", "starting_structure": "a calculated one from the Open Quantum Materials Database"}, "values": {"plasma_frequency_eV": 3.87, "rms_fermi_velocity_1e5_m_per_s": 4.96, "resistivity_times_mean_free_path_1e-16_ohm_m2": 16.5}, "ground_state": {"method": "r²SCAN", "program": "dft", "energy_above_hull_meV_per_atom": 59, "magnetic_order": "none"}, "notes_on_the_results": {"notes": ["On their own k-mesh, these sums have 0.36 states per eV and atom at the Fermi level."]}, "run_times": {"this_property": ["r²SCAN single point with band energies, 3 runs (4 atoms, 9×9×9 k-mesh): from 6 s (bands at 56 k-points) to 15 s (bands at 320 k-points) on 4 vCPUs (AMD EPYC), summing to 30 s.", "BoltzTraP2, band interpolation and Boltzmann transport, 2 runs (4 atoms, 4 bands): 7 s (56 irreducible k-points) and 7 s (120 irreducible k-points) on 4 vCPUs (AMD EPYC).", "Together these used 2.9 vCPU-minutes."]}}